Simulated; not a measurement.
{"formula": "Yb2O3", "space_group": "Ia-3", "property": "effective masses", "method": {"name": "r²SCAN without spin–orbit coupling or phonons, as the bare bands' conductivity masses, averaged over each edge's carriers at 300 K", "program": "The DFT code and BoltzTraP2 26.3.1"}, "notes": ["The distance to the next band is the least at one k-point, among the states within 0.1 eV of the edge.", "A density-of-states mass is that of one band with both spins which would hold as many carriers.", "Spin–orbit coupling on its heavy atoms can change the masses markedly.", "The moments are held in their order, which a real crystal may have lost at 300 K. Another order, even of nearly the same energy, can halve or double a heavy mass.", "The remaining notes are on the crystal's structure and ground state.", "r²SCAN binds trivalent Yb too weakly, by about 0.6 eV for each Yb atom beyond its usual error, and divalent YbCl₂ by 0.4, in our tests against measurement. It also puts Yb's filled 4f levels too high, which narrows the gap of a compound of divalent Yb or closes it.", "Beside the open 4f shell of trivalent Ce, Eu or Yb, the gap in r²SCAN usually opens at the 4f levels, and was 4 to 8 times too narrow in our tests on five oxides.", "With spin–orbit coupling a gap in r²SCAN is usually too narrow, so it needn't be nearer the real one than the gap without.", "r²SCAN can choose the wrong magnetic order, or give one to a crystal that really has none."], "caution": "Some of these results are doubtful; see the notes after them.", "values": {"electron_mass_mₑ": 8.7, "electron_density_of_states_mass_mₑ": 4.4, "effective_density_of_conduction_states_at_300_K_per_cm3": 2.4e+20, "conduction_bottom_at": "Γ", "distance_to_the_next_conduction_band_of_its_spin_eV": 0.0, "distance_to_the_conduction_bottom_of_the_other_spin_eV": 0.18, "hole_mass_mₑ": 7.2, "hole_density_of_states_mass_mₑ": 5.9, "effective_density_of_valence_states_at_300_K_per_cm3": 3.6e+20, "valence_top_at": "H", "distance_to_the_next_valence_band_of_its_spin_eV": 0.0, "distance_to_the_valence_top_of_the_other_spin_eV": 0.14}, "structure": {"cell": {"a": 10.407}, "sites": [["Yb", "8a", 0, 0, 0], ["Yb", "24d", 0.2825, 0, 0.25], ["O", "48e", 0.098, 0.1402, 0.6307]], "relaxed_in": "r²SCAN", "starting_structure": "a measured one from the Crystallography Open Database"}, "ground_state": {"method": "r²SCAN", "program": "dft", "energy_above_hull_meV_per_atom": 0, "magnetic_order": "ferrimagnetic", "kind_of_order_is_decided_in_this_method": false}, "notes_on_the_results": {"notes": ["Two bands of one spin meet at the valence top, to within 5 meV.", "HSE06 puts the valence top at Γ, so the holes' masses may differ from these.", "The gap of these bands, 0.61 eV, is well under HSE06's, 4.61, so their edges may be other states than the real ones, or have other shapes.", "The interpolation failed our checks on a uniform k-mesh of 125 points, so these masses are from one of 256, with any finer points near the band edges.", "The remaining notes are on the crystal's structure and ground state.", "Only estimates put some other structures of this formula higher, so one may still be lower. They rest partly on a stored DFT result in the DFT code's r²SCAN+rVV10, shifted by a fit to the scale of the DFT code's r²SCAN, and partly on a structure that a learned potential relaxed, and DFT didn't.", "The magnetic order is undecided, since the lowest states are too close to rank with confidence.", "The gap depends on the order: in r²SCAN and on the same k-points, another state, with opposed spins and no net moment, has a gap that is 0.11 eV wider.", "The ground state's band edges weren't searched for again with spin–orbit coupling, so its gap with that may be too wide."], "on_the_method": {"known_error": "We have no test on magnets or on bands as narrow as its electrons' and holes', whose masses depend strongly on the functional, and whose real carriers often hop as small polarons."}}, "run_times": {"this_property": ["r²SCAN single point with band energies, 20 runs (40 atoms, 4×4×4 k-mesh, spin-polarised): from 18 s (bands at 11 k-points) to 4.2 min (bands at 108 k-points) on 16 vCPUs, summing to 43 min.", "BoltzTraP2, band interpolation and Boltzmann transport, 2 runs (40 atoms, 51 bands): 9 s (123 irreducible k-points) and 12 s (354 irreducible k-points) on 4 vCPUs (AMD EPYC).", "Together these used 11 vCPU-hours."]}}